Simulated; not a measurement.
{"formula": "Zr3Ru2Ir", "space_group": "P4/mmm", "property": "plasma frequency and Fermi velocity", "method": {"name": "r²SCAN", "program": "The DFT code and BoltzTraP2 26.3.1", "known_error": "In our tests on 28 metals, its plasma frequencies missed the measured ones by 13% in the median and were mostly too high, most of all in the magnets Fe and FeSn, at 1.7 and 2.6 times the measured."}, "notes": ["BoltzTraP2 interpolated the bands from 1200 irreducible k-points. The sums over the Fermi surface are at 300 K, without spin–orbit coupling. The plasma frequency is Drude's, unscreened. All electrons are taken to have one mean free path λ, which isn't calculated. Correlations that make electrons heavier are left out."], "values": {"plasma_frequency_eV": 4.57, "rms_fermi_velocity_1e5_m_per_s": 5.68, "resistivity_times_mean_free_path_1e-16_ohm_m2": 14.4, "lowest_plasma_frequency_eV": 4.09, "highest_plasma_frequency_eV": 4.79, "resistivity_times_mean_free_path_along_best_axis_1e-16_ohm_m2": 13.0, "resistivity_times_mean_free_path_along_worst_axis_1e-16_ohm_m2": 18.6}, "structure": {"cell": {"a": 3.29, "c": 9.685}, "sites": [["Zr", "1a", 0, 0, 0], ["Zr", "2g", 0, 0, 0.3327], ["Ru", "2h", 0.5, 0.5, 0.1674], ["Ir", "1d", 0.5, 0.5, 0.5]], "relaxed_in": "r²SCAN", "starting_structure": "a calculated one from the Alexandria database"}, "ground_state": {"method": "r²SCAN", "program": "dft", "energy_above_hull_meV_per_atom": 37, "magnetic_order": "none"}, "notes_on_the_results": {"notes": ["The plasma frequency is 4.79 eV in the ab plane and 4.09 along c, with a root mean square of 4.57. On their own k-mesh, these sums have 0.43 states per eV and atom at the Fermi level.", "The resistivity times λ is 13.0 × 10⁻¹⁶ Ω m² in the ab plane and 18.6 along c, with a harmonic mean of 14.4."]}, "run_times": {"this_property": ["r²SCAN single point with band energies, 5 runs (6 atoms, 432 k-points): from 11 s (bands at 84 k-points) to 28 s (bands at 320 k-points) on 4 vCPUs (AMD EPYC), summing to 1.8 min.", "r²SCAN single point with band energies, 2 runs (6 atoms, 432 k-points): 8 s (bands at 462 k-points) and 15 s (bands at 1,200 k-points) on 16 vCPUs (AMD EPYC).", "BoltzTraP2, band interpolation and Boltzmann transport, 4 runs (6 atoms): from 7 s (9 bands, 192 irreducible k-points) to 15 s (8 bands, 1,200 irreducible k-points) on 4 vCPUs (AMD EPYC), summing to 37 s.", "Together these used 16 vCPU-minutes."]}}